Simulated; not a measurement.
{"material": "amorphous Al₅₁La₃₃Ta₁₆ oxide", "family": "amorphous high-κ oxides", "design": {"base": "Al", "second": "Ta", "second_percent": 16, "third": "La", "third_percent": 33, "fourth": null, "fourth_percent": 0, "nitrogen": 0}, "nominal_atomic_percent": {"Al": 19.17, "La": 12.41, "O": 62.41, "Ta": 6.02}, "method": "One cell of this glass, which learned potentials quenched from the melt and DFT then relaxed. One cell's values scatter about the glass's. Springs kept the hot anions from pairing. So fast a quench leaves more disorder than a real glass has, and the composition may really crystallise or unmix. VASP then calculated the cells in r²SCAN+rVV10 at one k-point, without spin. A cell counts as relaxed if no force is over 0.15 eV/Å. A learned potential proposes how the ions follow a strain or a field, and directions in which it slides are pinned. That can leave one cell's modulus a fifth too high. The moduli are Voigt's averages, an upper bound. Neighbours are counted within 1.32 times the cation's usual distance to its three nearest anions, and their means are over the cations. The mean bond length averages each kind of bond's median. The formation energy is from the elements' crystals and molecules, whose runs had their own cutoff and k-meshes, with no correction. The electrons' responses are plain r²SCAN's. The spectrum is of independent electrons on a finer mesh, with the empty bands raised by HSE06's shift. Tauc's line is fitted where α is 30,000 to 200,000 per cm, and no gap is given where it ends well below the cells' lowest transitions. The index is at 633 nm, from ε∞ in a finite field, with that spectrum's dispersion.", "check_against_measurements": {"summary": "Against measurements on dense films and bulk glasses of oxides and oxynitrides, this method's mean error, and its root-mean-square error in a change, were: density 1% low and 5% (45 cases); Young's modulus 18% low and 21% (29 cases); index 1% high and 3% (34 cases); dielectric constant κ 3% low and 37% (76 cases); Tauc gap 13% low and 23% (31 cases, and 1 with no value). Over amorphous materials of all sorts, they were 1% high and 2% for 50 bond lengths, and 1% high and 13% for 53 coordination numbers. No formation energy or thermal conductivity was compared.", "properties": {"density": {"bar": "met", "least_change_taken_as_resolved": "12%"}, "Young's modulus": {"bar": "missed, with an error in a change of 21% (23% among films), against a bar of 11% and 64% for predicting no change", "least_change_taken_as_resolved": "26%"}, "refractive index": {"bar": "missed, with an error in a change of 4.1% among films, against a bar of 3.5% and 19% for predicting no change", "least_change_taken_as_resolved": "7%"}, "dielectric constant κ": {"bar": "missed, with an error in a change of 37% (45% among films), against a bar of 15% and 90% for predicting no change", "least_change_taken_as_resolved": "57%"}, "Tauc gap": {"bar": "missed, with an error in a change of 23%, against a bar of 9% and 39% for predicting no change", "least_change_taken_as_resolved": "26%"}, "mean bond length": {"bar": "missed, with an error in a change of 2.7% among films, against a bar of 2% and 22% for predicting no change", "least_change_taken_as_resolved": "4%"}, "mean coordination number": {"bar": "missed, with an error in a change of 13% (15% among films), against a bar of 10% and 69% for predicting no change", "least_change_taken_as_resolved": "17%"}}}, "known_limit": "In the comparison with measurements, five of nine films with much La or Zr had a calculated κ of 1.6 to 1.8 times the measured one, though two of LaLuO₃ had a third too little. So a rise in κ that comes from adding either may not be real.", "atoms_in_the_cell": {"Al": 18, "La": 12, "O": 60, "Ta": 6}, "density_g_per_cm3": 5.384, "youngs_modulus_gpa": 96.115, "mean_coordination": 5.528, "mean_bond_length_angstrom": 2.138, "formation_energy_ev_per_atom": -3.411, "bulk_modulus_gpa": 73.158, "shear_modulus_gpa": 37.515, "failures": [], "structure_from_the_learned_potential": {"cubic_cell_side_angstrom": 10.9, "positions_angstrom": {"Al": [[5.5, 4.99, 4.356], [2.026, 0.74, 9.717], [6.281, 4.068, 2.079], [6.164, 5.491, 9.905], [1.346, 3.768, 9.376], [8.464, 6.136, 3.247], [3.749, 6.128, 8.854], [6.48, 9.515, 7.046], [3.732, 10.439, 6.978], [3.338, 2.836, 0.591], [4.909, 7.123, 5.805], [1.262, 5.089, 1.033], [5.965, 1.283, 0.749], [9.076, 8.353, 4.709], [8.513, 0.168, 6.259], [5.782, 4.503, 6.917], [10.389, 6.106, 5.95], [2.197, 7.708, 7.346]], "La": [[8.302, 7.605, 0.683], [9.276, 3.185, 7.414], [8.996, 0.223, 9.903], [4.196, 2.018, 4.31], [6.212, 9.44, 3.432], [5.019, 9.169, 10.378], [1.139, 8.547, 10.768], [5.666, 1.652, 8.392], [9.24, 3.57, 0.704], [2.174, 4.403, 6.412], [4.095, 6.446, 1.724], [1.598, 8.973, 4.314]], "O": [[4.476, 4.065, 5.746], [6.526, 3.294, 4.379], [3.452, 10.398, 3.72], [5.006, 9.942, 8.092], [8.336, 0.204, 2.86], [1.193, 6.645, 6.2], [2.914, 4.512, 0.778], [1.247, 10.143, 2.011], [6.894, 3.242, 7.305], [5.57, 8.728, 5.752], [3.75, 6.634, 7.069], [9.709, 6.526, 4.401], [6.208, 0.736, 4.174], [1.946, 2.963, 4.548], [5.213, 4.877, 8.543], [10.71, 4.271, 5.397], [4.697, 4.196, 2.837], [9.502, 7.803, 6.448], [7.992, 7.888, 3.306], [8.726, 2.468, 9.572], [6.643, 0.328, 10.337], [2.986, 10.593, 10.689], [2.455, 0.33, 8.036], [7.715, 6.156, 9.429], [9.769, 9.49, 0.888], [2.647, 7.607, 9.11], [9.825, 7.893, 9.563], [3.471, 8.733, 1.419], [4.353, 1.059, 6.403], [6.539, 4.756, 0.514], [9.15, 5.807, 1.671], [3.041, 1.681, 1.903], [0.068, 1.275, 3.46], [1.572, 6.771, 1.316], [6.179, 8.179, 1.224], [2.165, 2.393, 10.191], [8.002, 9.632, 5.44], [6.896, 2.388, 1.829], [4.842, 6.66, 10.21], [6.881, 5.395, 3.157], [2.89, 9.034, 6.344], [0.564, 4.077, 2.303], [8.75, 1.667, 5.408], [0.74, 8.754, 7.794], [9.786, 0.292, 7.483], [5.137, 10.88, 1.597], [4.875, 2.361, 10.796], [7.197, 0.231, 7.395], [0.478, 10.87, 9.561], [9.108, 3.185, 3.201], [0.298, 4.538, 10.555], [2.522, 4.876, 8.741], [9.549, 5.544, 7.458], [0.958, 10.74, 5.671], [7.358, 8.452, 8.146], [4.445, 6.595, 4.171], [10.287, 9.34, 3.818], [9.963, 1.251, 0.943], [0.69, 3.107, 7.908], [6.233, 5.88, 5.912]], "Ta": [[0.184, 3.118, 3.837], [7.671, 1.923, 3.831], [8.809, 7.223, 8.197], [10.142, 10.801, 2.304], [0.685, 10.532, 7.455], [3.148, 10.638, 1.867]]}}, "structure_relaxed_by_dft": {"cubic_cell_side_angstrom": 10.899, "positions_angstrom": {"Al": [[5.499, 5.005, 4.339], [2.037, 0.739, 9.719], [6.285, 4.058, 2.088], [6.164, 5.469, 9.903], [1.356, 3.756, 9.372], [8.465, 6.131, 3.247], [3.748, 6.122, 8.848], [6.502, 9.52, 7.049], [3.744, 10.458, 6.981], [3.348, 2.842, 0.589], [4.91, 7.139, 5.8], [1.252, 5.086, 1.028], [5.97, 1.267, 0.753], [9.068, 8.35, 4.719], [8.537, 0.167, 6.266], [5.786, 4.514, 6.902], [10.382, 6.11, 5.959], [2.191, 7.716, 7.347]], "La": [[8.293, 7.595, 0.688], [9.29, 3.171, 7.411], [9.004, 0.206, 9.889], [4.191, 2.031, 4.316], [6.201, 9.441, 3.436], [5.014, 9.175, 10.376], [1.139, 8.545, 10.767], [5.705, 1.673, 8.399], [9.235, 3.553, 0.695], [2.158, 4.4, 6.404], [4.095, 6.448, 1.713], [1.598, 8.973, 4.321]], "O": [[4.472, 4.09, 5.733], [6.504, 3.302, 4.34], [3.46, 10.387, 3.723], [5.022, 9.962, 8.088], [8.33, 0.206, 2.884], [1.194, 6.651, 6.194], [2.909, 4.518, 0.77], [1.232, 10.171, 2.014], [6.905, 3.255, 7.273], [5.571, 8.744, 5.757], [3.756, 6.647, 7.07], [9.698, 6.524, 4.408], [6.195, 0.737, 4.188], [1.938, 2.967, 4.544], [5.213, 4.864, 8.534], [10.702, 4.282, 5.399], [4.688, 4.211, 2.824], [9.495, 7.798, 6.453], [7.988, 7.888, 3.316], [8.707, 2.456, 9.556], [6.657, 0.298, 10.354], [2.992, 10.586, 10.693], [2.475, 0.334, 8.047], [7.716, 6.139, 9.434], [9.754, 9.482, 0.894], [2.64, 7.59, 9.113], [9.823, 7.9, 9.58], [3.45, 8.725, 1.425], [4.353, 1.094, 6.422], [6.533, 4.735, 0.514], [9.153, 5.801, 1.668], [3.053, 1.685, 1.9], [0.044, 1.276, 3.467], [1.552, 6.77, 1.312], [6.178, 8.185, 1.217], [2.173, 2.391, 10.197], [7.999, 9.63, 5.461], [6.894, 2.373, 1.83], [4.853, 6.658, 10.195], [6.879, 5.402, 3.145], [2.887, 9.051, 6.36], [0.563, 4.069, 2.294], [8.737, 1.669, 5.409], [0.735, 8.754, 7.798], [9.805, 0.308, 7.486], [5.138, 10.87, 1.602], [4.88, 2.342, 10.789], [7.231, 0.23, 7.418], [0.488, 10.873, 9.561], [9.093, 3.196, 3.195], [0.296, 4.519, 10.546], [2.533, 4.855, 8.729], [9.559, 5.535, 7.467], [0.973, 10.756, 5.662], [7.353, 8.449, 8.165], [4.455, 6.627, 4.156], [10.285, 9.34, 3.831], [9.938, 1.24, 0.945], [0.703, 3.076, 7.908], [6.234, 5.894, 5.899]], "Ta": [[0.168, 3.123, 3.835], [7.663, 1.912, 3.823], [8.806, 7.212, 8.209], [10.145, 10.792, 2.31], [0.706, 10.54, 7.456], [3.147, 10.643, 1.87]]}}, "run_times": ["melt and quench on the learned potential PET-MAD-S 1.6 (with VASP's single points, to correct its pressure), 6 runs (96 to 101 atoms): 6,008 to 7,592 s each on 4 vCPUs (AMD EPYC).", "r²SCAN+rVV10 relaxation in VASP, 6 runs (96 to 101 atoms): 301 to 1,436 s each on 16 vCPUs (AMD EPYC, Intel Xeon).", "r²SCAN response to a field in VASP, 4 runs (101 atoms): 1,700 to 2,958 s each on 16 vCPUs (AMD EPYC, Intel Xeon).", "r²SCAN+rVV10 force constants in VASP, 4 runs (101 atoms): 595 to 2,425 s each on 16 vCPUs (AMD EPYC, Intel Xeon).", "r²SCAN+rVV10 elastic constants in VASP, 6 runs (96 to 101 atoms): 1,188 to 3,339 s each on 16 vCPUs (AMD EPYC, Intel Xeon).", "HSE06 levels in VASP, 4 runs (101 atoms): 260 to 419 s each on 16 vCPUs (AMD EPYC, Intel Xeon).", "r²SCAN optical spectrum in VASP, 4 runs (101 atoms): 662 to 1,164 s each on 16 vCPUs (AMD EPYC, Intel Xeon)."]}